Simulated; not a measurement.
{"formula": "YAgMgF6", "space_group": "P4_2nm", "property": "band gap under pressure", "method": {"name": "r²SCAN, from cells of slightly less and more volume with the shape and atoms relaxed, at 0 K", "program": "dft", "known_error": "In our tests of r²SCAN on nine mostly stiff crystals without moments, the gap's dE/d ln V was on average 1.0 eV from the measured one and its dE/dP 7 meV per GPa, though a soft crystal's error per GPa can be many times that."}, "notes": ["The remaining notes are on the crystal's structure and ground state.", "r²SCAN puts Cu's and Ag's filled d levels too high, so such a compound's gap is typically 1 to 2 eV too narrow, and can close."], "caution": "Some of these results are doubtful; see the notes after them.", "values": {"gap_slope_with_pressure_meV_per_GPa": -11.4, "gap_slope_with_log_volume_eV": 0.88, "least_direct_gap_slope_with_log_volume_eV": 0.76, "hydrostatic_bulk_modulus_GPa": 77.9}, "structure": {"cell": {"a": 5.111, "c": 10.054}, "sites": [["Ag", "2a", 0, 0, 0], ["Y", "2a", 0, 0, 0.3283], ["Mg", "2a", 0, 0, 0.6669], ["F", "4c", 0.1736, 0.1736, 0.5092], ["F", "4c", 0.2011, 0.2011, 0.8031], ["F", "4c", 0.2267, 0.2267, 0.1856]], "relaxed_in": "r²SCAN", "starting_structure": "a calculated one from the Alexandria database"}, "ground_state": {"method": "r²SCAN", "program": "dft", "energy_above_hull_meV_per_atom": 92, "band_gap_eV": 3.4, "magnetic_order": "none"}, "notes_on_the_results": {"notes": ["With 2% less and more volume (steps of 0.02 in ln V), and the shape and atoms relaxed, the pressure changes by +1.63 and −1.48 GPa, which is a bulk modulus of 77.9 GPa. Each 1% of volume changes a by 0.38% and c by 0.24%.", "The r²SCAN gap changes by −18 meV when squeezed and by +18 meV when stretched, so dE/d ln V is 0.88 eV and dE/dP is −11.4 meV per GPa.", "The least direct gap changes by −15 meV when squeezed and by +16 meV when stretched, so its dE/d ln V is 0.76 eV and its dE/dP is −9.8 meV per GPa.", "Its elastic constants give a hydrostatic bulk modulus of 71.4 GPa instead, so the modulus and any slopes are rough.", "A slope of under 1 eV in the volume is within the method's error, so even its sign is unsure."]}, "run_times": {"this_property": ["r²SCAN relaxation in a fixed cell, 5 runs (18 atoms, 150 k-points): from 10 s (1 step) to 20 s (4 steps) on 16 vCPUs (AMD EPYC), summing to 72 s.", "r²SCAN single point with band energies, 3 runs (18 atoms, 75 k-points, bands at 16 k-points): 14 to 19 s each on 4 vCPUs (AMD EPYC), summing to 47 s.", "Together these used 22 vCPU-minutes."]}}